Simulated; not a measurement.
{"formula": "Y2RuAl3", "space_group": "R-3m", "property": "relaxed structure and formation energy", "method": {"name": "r²SCAN", "program": "dft", "known_error": "On alloys and other crystals with few anions or none in our tests, it missed measured formation enthalpies by 0.05 eV per atom and volumes by 1.5% on average. Its competing phases and elements may have used any of our builds. Put on one zero, their energies agreed within 0.13 meV per atom in nine of ten, but about one magnetic run in fifty ended in another state."}, "notes": ["A learned potential took the relaxation's first steps, and DFT finished it. No distortion of lower symmetry was looked for, except any that an order of spins or orbitals brings, so the crystal may be unstable against one.", "The hull is built from a list of measured and predicted phases of these elements, in the same method. Most of those were relaxed by a learned potential and then loosely by DFT, which in a few left the potential's cell as it was.", "In our tests the cohesive energies of 22 transition metals missed by 0.4 eV per atom on average, and a compound carries its elements' errors in proportion.", "The states at the Fermi level are averaged over about 0.1 eV.", "The formation energy is relative to hcp Y (ferromagnetic in r²SCAN, unlike the real metal; the moments lower that metal by about 40 meV per Y atom), hcp Ru and fcc Al."], "caution": "Some of these results are doubtful; see the notes after them.", "structure": {"cell": {"a": 5.471, "c": 13.276}, "sites": [["Y", "6c", 0, 0, 0.3733], ["Ru", "3a", 0, 0, 0], ["Al", "9d", 0.5, 0, 0.5]], "relaxed_in": "r²SCAN", "before_relaxation": {"source": "a calculated one from the Alexandria database", "space_group": "R-3m", "cell": {"a": 5.498, "c": 13.278}, "sites": [["Y", "6c", 0, 0, 0.3731], ["Ru", "3a", 0, 0, 0], ["Al", "9d", 0.5, 0, 0.5]]}}, "values": {"formation_energy_eV_per_atom": -0.614, "energy_above_hull_meV_per_atom": 59, "cohesive_energy_eV_per_atom": 4.83, "band_gap_eV": 0.0, "states_at_fermi_level_per_eV_per_atom": 0.64, "unenhanced_sommerfeld_coefficient_mJ_per_K2_per_mol_of_atoms": 1.5, "density_g_per_cm3": 5.21, "volume_Å3_per_atom": 19.12, "magnetic_order": "none", "dimensions_of_bonding": 3, "is_polar": false, "nearest_neighbours_Å": {"Ru–Al": 2.72, "Y–Al": 3.17}, "neighbours": {"Y": "9 Al (3 at 3.17 and 6 at 3.21 Å), 3 Ru at 3.20 Å and 4 Y (3 at 3.33 and 1 at 3.37 Å)", "Ru": "6 Al at 2.72 Å and 6 Y at 3.20 Å [icosahedron]", "Al": "2 Ru at 2.72 Å, 4 Al at 2.74 Å and 6 Y (2 at 3.17 and 4 at 3.21 Å) [icosahedron]"}, "lowest_mixture_of_other_formulas": [{"formula": "Y6Ru5Al7", "space_group": "P6_3/mcm", "share_of_atoms": 0.6, "formation_energy_eV_per_atom": -0.647, "structure_is_by_analogy": true}, {"formula": "YAl2", "space_group": "Fd-3m", "share_of_atoms": 0.4, "formation_energy_eV_per_atom": -0.581, "structure_is_from": "the Materials Project"}], "energy_above_that_mixture_meV_per_atom": 6}, "notes_on_the_results": {"notes": ["The crystal lies 59 meV per atom above another structure of this formula, one built by analogy with a form of Sc₂RuAl₃, in space group P6_3/mmc. That structure has a formation energy of −0.673 eV per atom and 19.2 Å³ per atom, and is listed with 12 atoms in its primitive cell. On its own mesh of k-points, that structure's gap is zero in r²SCAN.", "No lower state came from starting with parallel or opposed spins."]}, "run_times": {"relaxation_and_ground_state": ["The learned potential PET-MAD, first guess at the structure, which DFT may not use (6 atoms): 12 s on 4 vCPUs (AMD EPYC).", "r²SCAN single point, 9 runs: from 3 s (6 atoms, 7×7×7 k-mesh, light settings) to 16 s (12 atoms, 200 k-points, spin-polarised, light settings) on 4 vCPUs, summing to 68 s.", "r²SCAN single point, 2 runs (12 atoms, spin-polarised, light settings): 6 s (216 k-points) and 16 s (200 k-points) on 16 vCPUs.", "r²SCAN relaxation (6 atoms, 7×7×7 k-mesh, 5 steps): 7 s on 4 vCPUs (AMD EPYC).", "r²SCAN single point with band energies (6 atoms, 7×7×7 k-mesh, bands at 189 k-points): 7 s on 4 vCPUs (AMD EPYC).", "Together these used 12 vCPU-minutes."]}}